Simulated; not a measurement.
{"formula": "Zr3Pt2CuAl3", "space_group": "P-62m", "property": "Bader charges", "method": {"name": "r²SCAN, with Bader's analysis of the density", "program": "our DFT code", "known_error": "In our tests on over 100 crystals, our DFT code's and VASP's mean charges of an element differed by 0.01 e in the median, and by about 0.3 e at most, in perchlorates, where our DFT code's match a calculation with all the electrons."}, "notes": ["A Bader charge is not an oxidation state: in a salt it's usually smaller, and in an alloy it also counts how the atoms share the space.", "Our own script averages the atoms' charges, and gives any maximum of the density on a bond between two like atoms of a non-metal or metalloid to those atoms.", "Electrons between the atoms, as in an electride, count as an atom's unless the density has a maximum there.", "The values leave out spin–orbit coupling."], "structure": {"cell": {"a": 6.94, "c": 3.75}, "sites": [["Zr", "3f", 0.4065, 0, 0], ["Pt", "2d", "1/3", "2/3", 0.5], ["Cu", "1a", 0, 0, 0], ["Al", "3g", 0.7575, 0, 0.5]], "relaxed_in": "r²SCAN", "starting_structure": "a calculated one from the Open Quantum Materials Database"}, "values": {"mean_charges_e": {"Zr": 1.68, "Pt": -2.97, "Cu": -2.76, "Al": 1.22}, "mean_basin_volumes_Å3": {"Zr": 14.0, "Pt": 29.5, "Cu": 24.7, "Al": 10.3}}, "ground_state": {"method": "r²SCAN", "program": "our DFT code", "energy_above_hull_meV_per_atom": 38, "magnetic_order": "none"}, "run_times": {"this_property": ["Our DFT code, r²SCAN single point with Bader charges (9 atoms, 637 k-points): 32 s on 4 vCPUs (AMD EPYC)."]}}